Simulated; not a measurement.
{"formula": "ScBe5", "space_group": "P6/mmm", "property": "Raman spectrum", "method": {"name": "harmonic modes at Γ, from force constants by perturbation theory in r²SCAN", "program": "The DFT code, with our own scripts for the modes and their symmetries", "known_error": "In our tests on 8 metals, half of 23 measured Raman lines were met within 2.1%, but three were 13 to 15% off."}, "notes": ["The lines' areas aren't calculated.", "The k-points can move a metal's low modes far: in our tests a denser mesh raised one by half in one metal, and made a large imaginary one real in another."], "caution": "Some of these results are doubtful; see the notes after them.", "values": {"lines_allowed_by_symmetry": 1, "strongest_line_cm-1": 472, "strongest_line_percent_of_area": null, "strongest_line_efficiency_1e-9_per_cm_per_sr": null, "total_efficiency_1e-9_per_cm_per_sr": null, "lines": [{"frequency_cm-1": 472, "symmetry": "E2g", "kinetic_energy_and_motion": "Be 100%"}], "optical_modes_by_where_symmetry_allows_them": {"Raman": "E2g", "infrared": "2A2u + 3E1u", "neither Raman nor infrared": "B1g + B1u + B2u + E2u"}}, "structure": {"cell": {"a": 4.533, "c": 3.508}, "sites": [["Sc", "1a", 0, 0, 0], ["Be", "2c", "1/3", "2/3", 0], ["Be", "3g", 0.5, 0, 0.5]], "relaxed_in": "r²SCAN", "starting_structure": "a calculated one from the Materials Project"}, "ground_state": {"method": "r²SCAN", "program": "dft", "energy_above_hull_meV_per_atom": 0, "magnetic_order": "none"}, "notes_on_the_results": {"notes": ["In r²SCAN the crystal has no gap, so any laser would be in resonance.", "A separate calculation of its harmonic spectrum, by frozen waves, found no imaginary mode at its own wavevectors."]}, "run_times": {"this_property": ["r²SCAN DFPT Γ-point phonons with their ground state (6 atoms, 1,694 k-points): 95 s on 16 vCPUs (Intel Xeon)."]}}